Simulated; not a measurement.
{"formula": "FeCrO2Br2", "space_group": "Pmm2", "property": "effective masses", "method": {"name": "r²SCAN+U+rVV10 without spin–orbit coupling or phonons, as the bare bands' conductivity masses, averaged over each edge's carriers at 300 K", "program": "The DFT code and BoltzTraP2 26.3.1", "known_error": "We have no test on magnets, whose masses depend strongly on the functional and the U."}, "notes": ["The layers lie in the ab plane.", "A carrier's mass is the harmonic mean over directions.", "The distance to the next band is the least at one k-point, among the states within 0.1 eV of the edge.", "A density-of-states mass is that of one band with both spins which would hold as many carriers.", "The moments are held in their order, which a real crystal may have lost at 300 K. Another order, even of nearly the same energy, can halve or double a heavy mass.", "Values are capped at 50 mₑ. A heavier mass is only rough, and the interpolation's noise can make it far too light.", "These masses can depend strongly on the U, and with the same U two codes differed by a quarter in one of our tests. Real carriers in such a crystal may hop as small polarons, which are left out.", "The remaining notes are on the crystal's structure and ground state.", "In our tests on oxides, the gap in r²SCAN with a U missed measured ones by 0.5 eV on average, and was about as often too wide as too narrow.", "r²SCAN+U+rVV10 can choose the wrong magnetic order, or give one to a crystal that really has none."], "caution": "Some of these results are doubtful; see the notes after them.", "structure": {"cell": {"a": 3.342, "b": 3.839, "c": 8.292}, "sites": [["Fe", "1a", 0, 0, 0], ["Cr", "1d", 0.5, 0.5, 0.2043], ["O", "1b", 0, 0.5, 0.0593], ["O", "1c", 0.5, 0, 0.1507], ["Br", "1b", 0, 0.5, 0.4247], ["Br", "1c", 0.5, 0, 0.7726]], "relaxed_in": "r²SCAN+U+rVV10 (U = 2.5 eV on Fe and 1 eV on Cr)", "starting_structure": "a calculated one from the Open Quantum Materials Database"}, "values": {"electron_mass_mₑ": 2.3, "electron_masses_by_direction_mₑ": {"along a": 0.76, "along b": "over 50", "along c": "over 50"}, "electron_mass_within_layers_mₑ": 1.5, "electron_density_of_states_mass_mₑ": 4.1, "effective_density_of_conduction_states_at_300_K_per_cm3": 2.1e+20, "distance_to_the_next_conduction_band_of_its_spin_eV": 0.2, "distance_to_the_conduction_bottom_of_the_other_spin_eV": 0.05, "hole_mass_mₑ": 1.3, "hole_masses_by_direction_mₑ": {"along b": 0.45, "along a": 7.3, "along c": "over 50"}, "hole_mass_within_layers_mₑ": 0.85, "hole_density_of_states_mass_mₑ": 2.8, "effective_density_of_valence_states_at_300_K_per_cm3": 1.2e+20, "distance_to_the_next_valence_band_of_its_spin_eV": 0.1, "distance_to_the_valence_top_of_the_other_spin_eV": 0.26}, "ground_state": {"method": "r²SCAN+U+rVV10", "program": "dft", "energy_above_hull_meV_per_atom": 61, "magnetic_order": "ferrimagnetic"}, "notes_on_the_results": {"notes": ["Electrons: 0.76 mₑ along a, 57 along b and 630 along c, with a harmonic mean of 2.26. Within the layers the mass runs from 0.76 mₑ along a to 57 along b, with a harmonic mean of 1.51, or 1.50 with the heavier counted as 50. Their density-of-states mass, that of one band with both spins which would hold as many carriers as all their valleys do, is 4.06 mₑ. At the edge's own wavevector, the next band of its spin lies 0.29 eV higher. Among the states within 0.1 eV of the edge, that vertical distance falls to about 0.20 eV. The other spin's edge lies about 0.05 eV higher.", "Holes: 0.45 mₑ along b, 7.31 along a and 5000 along c, with a harmonic mean of 1.28. Within the layers the mass runs from 0.45 mₑ along b to 7.31 along a, with a harmonic mean of 0.85. Their density-of-states mass, that of one band with both spins which would hold as many carriers as all their valleys do, is 2.78 mₑ. At the edge's own wavevector, the next band of its spin lies 0.18 eV lower. Among the states within 0.1 eV of the edge, that vertical distance falls to about 0.10 eV. The other spin's edge lies about 0.26 eV lower.", "The gap of these bands, 1.35 eV, is well under HSE06's, 2.26, but HSE06 can overstate the gaps of such compounds, so either may be the nearer.", "The magnetic cell is twice as large as the crystal's primitive cell. That folds the bands, so the next band can be the same one, brought from another wavevector."]}, "run_times": {"this_property": ["r²SCAN+U+rVV10 single point with band energies, 6 runs (12 atoms, 192 k-points, spin-polarised): from 8 s (bands at 1 k-point) to 71 s (bands at 320 k-points) on 16 vCPUs, summing to 3.6 min.", "BoltzTraP2, band interpolation and Boltzmann transport (12 atoms, 11 bands, 550 irreducible k-points): 7 s on 4 vCPUs (Intel Xeon).", "Together these used 58 vCPU-minutes."]}}